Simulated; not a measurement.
{"step": "Al(CH3)2Cl* → Al(CH3)2* + Cl*", "face": "Al₃Ta(110)", "about": "Part of a network of reactions for the thermal atomic layer deposition of Al3Ta on itself. The slab was cut from the crystal at rev-vdW-DF2's lattice (a = 3.846, c = 8.550 Å), and is 8.1 Å thick, with its lowest 57% of atoms held and Al outermost. In rev-vdW-DF2 it had the lowest surface energy of 23 endings of 9 low-index faces that aren't polar, each in its smallest cell, at chemical potentials midway between those of the film's equilibria with its two neighbouring solids. In rev-vdW-DF2's tests of this slab with Cl, CO and an adatom, a finer k-mesh than the energies' moved an energy of adsorption by up to 0.01 eV (0.7%), a wider cell (where the site was the same) by 0.01 eV (0.6%), and more held layers by 0.04 eV (2.3%), where the percentages are of those energies' mean size.", "method": "Plane-wave PAW DFT in our DFT code. rev-vdW-DF2 made the structures and vibrations, from starts that learned potentials proposed, and r²SCAN+rVV10, optB88-vdW and RPBE are single points on those structures. optB88-vdW is close kin to rev-vdW-DF2, so their agreement shows little, and RPBE has no dispersion, so it binds large fragments too weakly. A star marks what is adsorbed. Each fragment is alone in its cell on a clean face, where a film that grows is crowded and rough. Energies are electronic, with no zero-point energy unless they say so. The slab is Al66Ta18, with its lowest 48 atoms held, in a cell of 1.40 nm² by 25 Å, with a dipole correction. Its k-mesh is 2×2 shifted for structures and 3×3 for energies, which are extrapolated from a Gaussian smearing of 0.2 eV. Each energy had a search for lower electronic states. rev-vdW-DF2's also tested for a magnet, and the other methods have spin only where it found one. Wavenumbers are with the slab held still, so by the reduced mass the stretch of a bond to one of its atoms is too low, by up to about half where that atom is much the lighter. Reactants and products are each at their lowest found, and apart, from runs that aren't among those timed here. For a metal complex that any cycle doses, a whole silane, H2, O2, O3 and N2O, that is only among the forms in which it lands from the gas. Free molecules and solids were relaxed in rev-vdW-DF2 too, in cells and meshes of their own, and each method has one cutoff for them and the slab. Atoms count as bonded within 1.22 times the sum of their covalent radii plus 0.1 Å, and hollows of different stacking aren't told apart.", "search": "The learned potential PET-MAD began 18 scans and 40 guesses with the bonds half made, and refined the lowest, which it also tried at 24 other places. Another learned potential climbed from 32 copies of the lowest tops. DFT tried 5 of the lowest paths, and a lower one may exist. Moves between sites and conformers are taken to be faster than the step. One calculator jumped between all these structures, which is the likely cause of any warning on its trajectory's energy.", "known_errors": ["Against 15 barriers of small molecules on Ru, Rh, Ir and NiAl, derived from measurements (three are those of functionals that match molecular beams, one of them RPBE), the mean absolute error was 0.41 eV (46% of the mean size) in rev-vdW-DF2, 0.50 (55%) in r²SCAN+rVV10, 0.35 (39%) in optB88-vdW and 0.16 (18%) in RPBE. On average rev-vdW-DF2 put the 7 from the gas 0.56 eV (77%) too low, the 5 splittings on the surface 0.29 eV (31%) too low and the 3 recombinations 0.28 eV (22%) too high. In rev-vdW-DF2, 29 differences between them of over 0.2 eV (0.87 on average) were 58% off, and 86% had the right sign. So rev-vdW-DF2 missed our pass mark (0.2 eV and 25%, with differences under 50% off and 85% right in sign). RPBE met it. Trends between faces are barely tested. No measured case had a halogen, a precursor or a large ligand, or was on Mo or a silicide.", "In all 26 whole reactions that were checked against tabulated enthalpies (of metal halides, carbonyls and RuO₄), all four methods put the way from the gaseous precursor to the film too far uphill, by a mean 1.6 to 1.9 eV a molecule (47% to 57% of the mean size). Their spread doesn't show this error, and how it's shared among the steps is unknown.", "A random 162 steps were searched again on PET-MAD alone, about three times as hard and from another seed. In rev-vdW-DF2 its top was over 0.1 eV lower (about 14% of a typical barrier) in 24, and that much higher in 11. Only 10 of the lower ones were converged saddles that lead to the products, and those were at most 0.5 eV lower.", "As a test of the program alone, VASP made r²SCAN+rVV10 single points on the same structures for 1099 steps of smaller fragments without spin. Its barriers differed from our DFT code's by a mean 0.004 eV (0.6% of their mean size), and by at most 0.03."], "outcome": "The top is a saddle that was converged on DFT's forces, with a negative curvature along its mode. DFT relaxations from its two sides gave the structures before and after it. Those could stop at 0.05 eV/Å, so either may be a shelf and no true minimum. The saddle's mode hardly changes the reacting Al–Cl distance, so it's mainly another motion, such as a turn, a slide or an approach to the slab.", "top_above_the_reactants_eV": {"r²SCAN+rVV10": 0.62, "optB88-vdW": 0.59, "RPBE": 0.52}, "top_above_the_free_molecule_eV": {"r²SCAN+rVV10": -1.07, "optB88-vdW": -0.89, "RPBE": -0.11, "signs": "agree"}, "reaction_energy_eV": {"rev-vdW-DF2": 0.43, "r²SCAN+rVV10": 0.54, "optB88-vdW": 0.41, "RPBE": 0.31, "range": "0.23 eV, 54% of their mean size (0.13 eV without RPBE)", "signs": "agree"}, "rates": {"about": "By transition-state theory, at kT/h over the highest in free energy of the top and the two sides, with no tunnelling, diffusion or count of equivalent paths. Where two fragments meet, a constant is per site, and is to be multiplied by both coverages. The adsorbate's atoms vibrate harmonically on a rigid slab, with imaginary modes and those under 50 cm⁻¹ raised to that, which understates the entropy of what is loosely bound.", "°C": [200, 300, 400], "forward": {"rev-vdW-DF2_zero_point_change_to_the_top_eV": -0.03, "rev-vdW-DF2_prefactor_over_the_top_at_300_°C_per_s": "6.8e+12", "log10_rate_constant_per_s": {"rev-vdW-DF2": [7.0, 8.0, 8.8], "r²SCAN+rVV10": [6.5, 7.6, 8.4], "optB88-vdW": [6.8, 7.9, 8.7], "RPBE": [7.6, 8.5, 9.2], "range": [1.1, 0.9, 0.8], "range_without_RPBE": [0.5, 0.4, 0.4]}}, "backward": {"rev-vdW-DF2_zero_point_change_to_the_top_eV": -0.01, "rev-vdW-DF2_prefactor_over_the_top_at_300_°C_per_s": "1.2e+12", "log10_rate_constant_per_s": {"rev-vdW-DF2": [10.6, 10.9, 11.1], "r²SCAN+rVV10": [11.4, 11.5, 11.6], "optB88-vdW": [10.3, 10.6, 10.9], "RPBE": [10.1, 10.4, 10.7], "range": [1.3, 1.1, 0.9], "range_without_RPBE": [1.1, 0.9, 0.7]}}, "from_the_gas": {"about": "Of an ideal gas that is trapped at every collision, and then either leaves or takes this step, on 15 sites a nm².", "collisions_per_site_and_s_at_10_Pa": [8400.0, 7600.0, 7000.0], "log10_chance_per_collision": {"rev-vdW-DF2": [0.0, 0.0, 0.0], "r²SCAN+rVV10": [0.0, 0.0, 0.0], "optB88-vdW": [0.0, 0.0, 0.0], "RPBE": [-4.5, -4.5, -4.5], "range": [4.5, 4.5, 4.5], "range_without_RPBE": [0.0, 0.0, 0.0]}}}, "in_rev-vdW-DF2": {"apart": {"Al(CH3)2Cl*": "Al to 3 Al and 1 Ta; C to 1 Al; Cl to 1 Al", "Al(CH3)2*": "Al to 4 Al and 1 Ta", "Cl*": "Cl to 2 Al"}, "along_the_path": {"before": {"eV_against_the_top_on_the_structures_mesh": -0.51, "parting_Al1–Cl10_Å": 2.38, "bonded": "Al to 3 Al and 1 Ta; C to 1 Al; Cl to 1 Al"}, "top": {"eV_against_the_top_on_the_structures_mesh": 0.0, "parting_Al1–Cl10_Å": 3.89, "bonded": "Al to 2 Al and 1 Ta; Cl to 2 Al"}, "after": {"eV_against_the_top_on_the_structures_mesh": -0.17, "parting_Al1–Cl10_Å": 3.83, "bonded": "Al to 3 Al and 1 Ta; C to 1 Al; Cl to 2 Al"}}, "at_the_top": {"bonds_to_the_slab_Å": {"Al1–Al(s)": [2.72, 2.73], "Al1–Ta(s)": [2.75], "Cl10–Al(s)": [2.4, 2.49]}, "own_bonds_Å": {"Al1–C2": 2.02, "Al1–C6": 2.03}, "bader_charges_e": {"Al1": 1.47, "C2": -0.75, "C6": -0.76, "Cl10": -0.87}, "work_function_eV": {"clean": 4.01, "with_it": 4.03}, "d_band_centre_of_the_bonded_atoms_when_clean_eV": 0.47, "largest_move_of_a_slab_atom_Å": 0.08, "wavenumbers_cm-1": "68i 68 68 78 83 147 153 161 193 207 213 240 495 528 560 584 598 692 1185 1196 1366 1378 1384 1390 2880 2886 2930 2937 2986 2991", "structure_Å": "Al1 0.00 0.00 1.44; C2 0.41 -1.55 2.67; H3 -0.41 -1.48 3.42; H4 0.41 -2.61 2.37; H5 1.36 -1.36 3.19; C6 0.37 1.58 2.64; H7 0.39 2.64 2.33; H8 1.29 1.40 3.22; H9 -0.49 1.53 3.35; Cl10 -3.33 -1.89 2.08; Ta(s) -0.71 -0.01 -1.22; Al(s) 0.68 -2.21 -0.02; Al(s) 0.67 2.20 -0.02; Al(s) -4.80 -2.16 0.08; Al(s) -2.09 -2.16 0.05"}}, "run_times": ["a search for a fragment's poses with the learned potential PET-MAD (94 atoms): 876 s on 16 vCPUs (AMD EPYC).", "a search for a step's saddles with the learned potential PET-MAD (94 atoms): 1,428 s on 16 vCPUs (AMD EPYC).", "rev-vdW-DF2 search for a saddle and its ends in our DFT code, with the learned potential PET-MAD choosing the steps, 3 runs (94 atoms): 410 to 1,818 s each on 16 vCPUs (AMD EPYC).", "rev-vdW-DF2 relaxation of a slab in our DFT code (84 atoms): 35 s on 16 vCPUs (AMD EPYC).", "rev-vdW-DF2 single point on a slab in our DFT code, with a search for lower electronic states, 3 runs (84 to 94 atoms): 18 to 689 s each on 16 vCPUs (AMD EPYC, Intel Xeon).", "r²SCAN+rVV10 single point on a slab in our DFT code, with a search for lower electronic states, 2 runs (84 to 94 atoms): 126 to 269 s each on 16 vCPUs (AMD EPYC, Intel Xeon).", "optB88-vdW single point on a slab in our DFT code, with a search for lower electronic states, 2 runs (84 to 94 atoms): 29 to 50 s each on 16 vCPUs (AMD EPYC).", "RPBE single point on a slab in our DFT code, with a search for lower electronic states, 2 runs (84 to 94 atoms): 28 to 35 s each on 16 vCPUs (AMD EPYC).", "searches for saddles and their ends with a learned potential, and not DFT (94 atoms): 21 s on one shared H100.", "rev-vdW-DF2 relaxation of a held top in our DFT code, with the learned potential PET-MAD choosing the steps (94 atoms): 72 s on 16 vCPUs (AMD EPYC).", "rev-vdW-DF2 force constants of an adsorbate by finite differences in our DFT code, 2 runs (94 atoms): 437 to 670 s each on 16 vCPUs (AMD EPYC, Intel Xeon)."]}